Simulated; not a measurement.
{"formula": "La3YO6", "space_group": "Ia-3", "property": "vacancy", "of": {"defect": "Y vacancy", "charge": 0}, "method": {"name": "r²SCAN supercell, relaxed in a fixed cell", "program": "dft", "known_error": "In 25 pure metals the vacancy's energy was 0.3 eV from the measured one on average and up to 1.1 eV off, and five vacancies other than O's in compounds with a gap were 0.2 to 1.1 eV too low; no alloy or metallic compound was checked, and of magnetic compounds only two oxides, whose O vacancies were 0.3 and 0.9 eV too high."}, "notes": ["It is in a supercell of 80 atoms that repeats every 11.2 Å.", "In the compound the chemical potential of Y is at most its element's, and wherever it is lower, the vacancy costs less by as much.", "Only the neutral defect was calculated, though in a crystal with a gap a charged one may cost less.", "The remaining notes are on the crystal's structure and ground state.", "The gap in r²SCAN is typically 20 to 30% too narrow, by our tests."], "caution": "Some of these results are doubtful; see the notes after them.", "values": {"formation_energy_with_its_atom_put_in_its_element_eV": 13.0, "the_same_with_no_atom_moved_eV": 15.48, "element_as": "hcp Y (space group P6_3/mmc, ferromagnetic in r²SCAN, unlike the real metal; the moments lower that metal by about 40 meV per Y atom)", "change_of_net_moment_muB": 1.0}, "structure": {"cell": {"a": 11.192}, "sites": [["La", "24d", 0.2815, 0, 0.25], ["Y", "8a", 0, 0, 0], ["O", "48e", 0.0954, 0.1343, 0.6266]], "relaxed_in": "r²SCAN", "starting_structure": "an ordered model of a disordered alloy, made by putting other elements into a structure from the Materials Project or the Crystallography Open Database and relaxing it with the learned potential PET-OMat"}, "ground_state": {"method": "r²SCAN", "program": "dft", "energy_above_hull_meV_per_atom": 23, "magnetic_order": "none"}, "notes_on_the_results": {"notes": ["Relaxing moves the nearest atoms: 6 O by between 0.92 Å inwards and 0.69 Å outwards. That counts only the distance from the site, and the whole move is up to 1.37 Å. The distances that shorten by 0.4 Å or more, to under 3.6 Å, are 1 O–O from 2.97 to 1.33 Å and 6 O–O from 4.05 to 3.56 Å.", "The crystal's gap in r²SCAN is 3.48 eV, and the vacancy leaves 1.0 empty states in it, about 0.9 eV above the valence band.", "Many real oxides, nitrides and halides trap a hole on one or two anions beside a cation's vacancy, and a functional without exact exchange tends to spread it. So such a vacancy's empty levels may lie much deeper in the gap, and nothing here shows that it is a shallow acceptor.", "A learned potential (PET-OMat) gave DFT its first guess. It also pushed the atoms around this vacancy to look for other minima, and found two low ones. One of those led DFT to the form that counts. Such a search can miss a still lower one. Two further starting structures for DFT had a new bond between two of the vacancy's anions. Those gave no clearly lower form. Also relaxed: the same site from another pushed guess, 0.04 eV higher (its largest move is O's 2.24 Å and its shortest new contact is O–O at 1.33 Å); the same site from its first guess, 0.49 eV higher (its largest move is O's 0.61 Å).", "The remaining notes are on the crystal's structure and ground state.", "Another structure of this formula, one built by analogy in space group R-3, lies 20 meV per atom below the crystal."]}, "run_times": {"this_property": ["The learned potential PET-OMat, relaxations of a supercell with a vacancy (79 atoms, 1 defect position): 64 s on 16 vCPUs (AMD EPYC).", "r²SCAN relaxation in a fixed cell, 13 runs (4 k-points): from 18 s (79 atoms, 5 steps) to 77 s (79 atoms, spin-polarised, 8 steps) on 16 vCPUs (AMD EPYC), summing to 10 min.", "r²SCAN single point, 16 runs: from 12 s (40 atoms, 54 k-points) to 4.3 min (79 atoms, 3×3×3 k-mesh, spin-polarised) on 16 vCPUs (AMD EPYC), summing to 16 min.", "r²SCAN single point (40 atoms, 2×2×2 k-mesh): 16 s on 4 vCPUs (AMD EPYC).", "Together these used 7.4 vCPU-hours.", "Its runs, timed or not, include those on the perfect crystal, but not any shared ones behind its element's energy."]}}